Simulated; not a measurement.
{"formula": "Ca2Mg3Ir2Ga", "space_group": "Cm", "property": "plasma frequency and Fermi velocity", "method": {"name": "r²SCAN", "program": "The DFT code and BoltzTraP2 26.3.1", "known_error": "In our tests on 28 metals, its plasma frequencies missed the measured ones by 13% in the median and were mostly too high, most of all in the magnets Fe and FeSn, at 1.7 and 2.6 times the measured."}, "notes": ["BoltzTraP2 interpolated the bands from 2561 irreducible k-points. The sums over the Fermi surface are at 300 K, without spin–orbit coupling. The plasma frequency is Drude's, unscreened. All electrons are taken to have one mean free path λ, which isn't calculated. Correlations that make electrons heavier are left out."], "structure": {"cell": {"a": 10.432, "b": 4.215, "c": 7.767, "beta": 91.33}, "sites": [["Ca", "2a", 0, 0, 0], ["Ca", "2a", 0.1171, 0, 0.5228], ["Mg", "2a", 0.3931, 0, 0.3147], ["Mg", "2a", 0.4019, 0, 0.6952], ["Mg", "2a", 0.7182, 0, 0.1935], ["Ir", "2a", 0.2804, 0, 0.989], ["Ir", "2a", 0.8242, 0, 0.5167], ["Ga", "2a", 0.7257, 0, 0.8165]], "relaxed_in": "r²SCAN", "starting_structure": "a calculated one from the Open Quantum Materials Database"}, "values": {"plasma_frequency_eV": 3.53, "rms_fermi_velocity_1e5_m_per_s": 4.46, "resistivity_times_mean_free_path_1e-16_ohm_m2": 19.5, "lowest_plasma_frequency_eV": 2.76, "highest_plasma_frequency_eV": 4.05, "resistivity_times_mean_free_path_along_best_axis_1e-16_ohm_m2": 14.1, "resistivity_times_mean_free_path_along_worst_axis_1e-16_ohm_m2": 29.0}, "ground_state": {"method": "r²SCAN", "program": "dft", "energy_above_hull_meV_per_atom": 37, "magnetic_order": "none"}, "notes_on_the_results": {"notes": ["The plasma frequency is 4.05 eV along b, 3.67 at 6° from c and 2.76 at 6° from the normal to the bc plane, with a root mean square of 3.53. On their own k-mesh, these sums have 0.51 states per eV and atom at the Fermi level.", "The resistivity times λ is 14.1 × 10⁻¹⁶ Ω m² along b, 20.7 at 9° from c and 29.0 at 9° from the normal to the bc plane, with a harmonic mean of 19.5."]}, "run_times": {"this_property": ["r²SCAN single point with band energies, 8 runs (8 atoms, 288 k-points): from 16 s (bands at 124 k-points) to 33 s (bands at 1,280 k-points) on 16 vCPUs (AMD EPYC), summing to 3.2 min.", "BoltzTraP2, band interpolation and Boltzmann transport, 4 runs (8 atoms): from 4 s (4 bands, 124 irreducible k-points) to 36 s (5 bands, 2,561 irreducible k-points) on 4 vCPUs (AMD EPYC), summing to 51 s.", "Together these used 55 vCPU-minutes."]}}